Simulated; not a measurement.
{"formula": "Ba2ScMoO6", "space_group": "I4/mmm", "property": "band gap and magnetic moments under pressure", "method": {"name": "r²SCAN+U (U = 2.7 eV on Mo), from cells of slightly less and more volume with the shape and atoms relaxed, at 0 K", "program": "dft", "known_error": "In our tests of r²SCAN on nine mostly stiff crystals without moments, the gap's dE/d ln V was on average 1.0 eV from the measured one and its dE/dP 7 meV per GPa, though a soft crystal's error per GPa can be many times that, and those tests say nothing of a magnet's slopes."}, "notes": ["The remaining notes are on the crystal's structure and ground state.", "The gap in r²SCAN+U may be too narrow, but a U on Mo or W can also open a gap in a crystal that is really a metal.", "r²SCAN+U can choose the wrong magnetic order, or give one to a crystal that really has none.", "A U can give moments to a compound with one d electron that really has none, as it does the metal SrVO₃, and VO₂, whose ions really pair."], "structure": {"cell": {"a": 5.835, "c": 8.094}, "sites": [["Ba", "4d", 0, 0.5, 0.25], ["Sc", "2a", 0, 0, 0], ["Mo", "2b", 0, 0, 0.5], ["O", "4e", 0, 0, 0.264], ["O", "8h", 0.2548, 0.2548, 0]], "relaxed_in": "r²SCAN+U (U = 2.7 eV on Mo)", "starting_structure": "a calculated one from the Alexandria database"}, "values": {"gap_slope_with_pressure_meV_per_GPa": -12.0, "gap_slope_with_log_volume_eV": 1.91, "least_direct_gap_slope_with_log_volume_eV": 1.91, "log_moment_slope_with_log_volume": 0.45, "hydrostatic_bulk_modulus_GPa": 159}, "ground_state": {"method": "r²SCAN+U", "program": "dft", "energy_above_hull_meV_per_atom": 0, "band_gap_eV": 0.71, "magnetic_order": "antiferromagnetic"}, "notes_on_the_results": {"notes": ["With 2% less and more volume (steps of 0.02 in ln V), and the shape and atoms relaxed, in the same magnetic order, the pressure changes by +3.33 and −3.03 GPa, which is a bulk modulus of 159 GPa. Each 1% of volume changes a by 0.34% and c by 0.33%.", "The r²SCAN+U gap changes by −38 meV when squeezed and by +38 meV when stretched, so dE/d ln V is 1.91 eV and dE/dP is −12.0 meV per GPa.", "The gap stays direct, so the least direct gap has nearly the same slope.", "The integral of the spin density's size, which is 0.11 μB per atom, changes by −0.90% when squeezed and by +0.90% when stretched, so d ln m/d ln V is 0.45."]}, "run_times": {"this_property": ["r²SCAN+U relaxation in a fixed cell, 6 runs (20 atoms, 150 k-points, spin-polarised): from 20 s (1 step) to 35 s (4 steps) on 16 vCPUs (AMD EPYC), summing to 2.6 min.", "r²SCAN+U single point with band energies, 3 runs (20 atoms, 150 k-points, bands at 42 k-points, spin-polarised): 19 to 24 s each on 16 vCPUs (AMD EPYC), summing to 66 s.", "Together these used 59 vCPU-minutes."]}}